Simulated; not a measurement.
{"material": "amorphous Ho₂Ti₂O₇ on 4H-SiC", "family": "amorphous insulators on GaN and silicon carbide", "design": {"channel": "4H-SiC", "host": "Ti", "guest": "Ho", "share": 0.5, "nitrogen": 0}, "what": "one periodic stack of amorphous Ho₂Ti₂O₇ and 4H-SiC(0001), with two interfaces", "formula": "Ho18Ti18C120H24O75Si120", "method": "Quenched from the melt with the learned potential PET-MAD, and partly relaxed in r²SCAN (our DFT code) with the channel's inner planes held. The barriers use this stack's line-up, HSE06 edges for the channel, and dielectric-dependent PBE0 edges for the vibrating glass. The channel is two mirrored halves, whose backs are capped with hydrogen and face each other across a gap.", "check_against_measurements": {"summary": "Barriers for holes were compared with 18 photoemission values from three groups, mostly of simple oxides on GaN. A change of insulator within one group's values was 0.63 eV off, against 1.03 eV for predicting no change, but among the metal oxides alone it was hardly better than predicting no change. Barriers for electrons failed the same check (1.6 eV off, no better than no change), and oxynitrides, the interface's own dipole and the other properties are unchecked.", "properties": {"barrier for holes": {"bar": "missed, with an error in a change of 0.63 eV, where 0.5 was allowed and predicting no change gives 1.03", "least_change_taken_as_resolved": "0.65 eV"}}, "failed": {"barrier for electrons": "an error in a change of 1.63 eV, against a bar of 0.50 and 1.60 for predicting no change"}}, "known_limit": "Against 12 measured cases on GaN and SiC, ten of this method's conduction edges were within about 0.8 eV, as often high as low. MgO's was about 3 eV too low, and that of an oxide of Al and Ti 1.5 eV too high. So a change in the barrier for electrons between insulators was no better than predicting none. Where our DFT code holds a lanthanide's 4f shell in the core, it uses pslibrary's PAW files with an added f projector. That projector was set by agreement with VASP, so a repeat in VASP isn't wholly independent.", "caveats": ["The learned potential treated Ho as Y. DFT has Ho with its 4f shell in the core, so the edges leave out any 4f levels.", "By our own rule, a cell is partly crystallised if its cations' strongest Bragg peak is over half a perfect crystal's. Glassy ones have 0.15 to 0.4 of it, and some lie between.", "The hybrid's gaps of these glasses can miss those of real films by about 2 eV either way. Silica's is 9.9 eV against a measured 8.9 (Afanas'ev and Stesmans, 2000), and MgO's barriers on GaN are 2.3 eV for holes and 0.1 for electrons, against a measured 1.2 and 2.8 (Supardan and colleagues, 2019)."], "quench_ps": 13.8, "partly_crystallised": false, "strongest_bragg_peak_of_the_cations": 0.388, "barriers_ev": {"electrons": -0.198, "holes": 2.266}, "r2scan_gap_at_one_k_point_ev": 1.637, "largest_force_left_ev_angstrom": 0.11, "structure_from_learned_potential": {"lattice_angstrom": [[9.228, 5.328, 0.0], [-9.228, 5.328, 0.0], [0.0, 0.0, 45.642]], "sites_fractional": [["Si", 0.9956, 0.5073, 0.603], ["Si", 0.1701, 0.8426, 0.6012], ["Si", 0.0025, 0.0035, 0.6007], ["Si", 0.1655, 0.3364, 0.5987], ["Si", 0.3323, 0.6712, 0.6008], ["Si", 0.3339, 0.1707, 0.5994], ["Si", 0.499, 0.5014, 0.6005], ["Si", 0.6728, 0.8369, 0.6017], ["Si", 0.5051, 0.0104, 0.602], ["Si", 0.6689, 0.3391, 0.599], ["Si", 0.8368, 0.6714, 0.5988], ["Si", 0.8331, 0.1724, 0.6012], ["C", 0.1652, 0.6714, 0.5881], ["C", 0.3375, 0.0054, 0.5868], ["C", 0.1667, 0.1693, 0.5859], ["C", 0.3337, 0.5048, 0.5865], ["C", 0.5034, 0.8392, 0.5889], ["C", 0.5002, 0.3364, 0.5862], ["C", 0.6664, 0.6684, 0.5869], ["C", 0.836, 0.0058, 0.5875], ["C", 0.6686, 0.1714, 0.5861], ["C", 0.8342, 0.5045, 0.5856], ["C", 0.003, 0.8388, 0.586], ["C", 0.9993, 0.3401, 0.588], ["Si", 0.1657, 0.6671, 0.546], ["Si", 0.3343, 0.0008, 0.5455], ["Si", 0.1663, 0.1665, 0.545], ["Si", 0.3335, 0.501, 0.5452], ["Si", 0.5008, 0.8347, 0.5463], ["Si", 0.4999, 0.3338, 0.5451], ["Si", 0.6662, 0.6667, 0.5454], ["Si", 0.8338, 0.0011, 0.5458], ["Si", 0.6668, 0.1669, 0.5452], ["Si", 0.834, 0.5007, 0.545], ["Si", 0.0008, 0.8344, 0.5451], ["Si", 0.9993, 0.3348, 0.5459], ["C", 0.1667, 0.5, 0.5316], ["C", 0.3333, 0.8333, 0.5316], ["C", 0.1667, 1.0, 0.5316], ["C", 0.3333, 0.3333, 0.5316], ["C", 0.5, 0.6667, 0.5316], ["C", 0.5, 0.1667, 0.5316], ["C", 0.6667, 0.5, 0.5316], ["C", 0.8333, 0.8333, 0.5316], ["C", 0.6667, 1.0, 0.5316], ["C", 0.8333, 0.3333, 0.5316], ["C", 0.0, 0.6667, 0.5316], ["C", 0.0, 0.1667, 0.5316], ["Si", 0.1667, 0.5, 0.4901], ["Si", 0.3333, 0.8333, 0.4901], ["Si", 0.1667, 1.0, 0.4901], ["Si", 0.3333, 0.3333, 0.4901], ["Si", 0.5, 0.6667, 0.4901], ["Si", 0.5, 0.1667, 0.4901], ["Si", 0.6667, 0.5, 0.4901], ["Si", 0.8333, 0.8333, 0.4901], ["Si", 0.6667, 1.0, 0.4901], ["Si", 0.8333, 0.3333, 0.4901], ["Si", 0.0, 0.6667, 0.4901], ["Si", 0.0, 0.1667, 0.4901], ["C", 0.1667, 0.6667, 0.4763], ["C", 0.3333, 0.0, 0.4763], ["C", 0.1667, 0.1667, 0.4763], ["C", 0.3333, 0.5, 0.4763], ["C", 0.5, 0.8333, 0.4763], ["C", 0.5, 0.3333, 0.4763], ["C", 0.6667, 0.6667, 0.4763], ["C", 0.8333, 0.0, 0.4763], ["C", 0.6667, 0.1667, 0.4763], ["C", 0.8333, 0.5, 0.4763], ["C", 0.0, 0.8333, 0.4763], ["C", 0.0, 0.3333, 0.4763], ["Si", 0.1667, 0.6667, 0.4349], ["Si", 0.3333, 0.0, 0.4349], ["Si", 0.1667, 0.1667, 0.4349], ["Si", 0.3333, 0.5, 0.4349], ["Si", 0.5, 0.8333, 0.4349], ["Si", 0.5, 0.3333, 0.4349], ["Si", 0.6667, 0.6667, 0.4349], ["Si", 0.8333, 0.0, 0.4349], ["Si", 0.6667, 0.1667, 0.4349], ["Si", 0.8333, 0.5, 0.4349], ["Si", 0.0, 0.8333, 0.4349], ["Si", 0.0, 0.3333, 0.4349], ["C", 1.0, 0.5, 0.4213], ["C", 0.1667, 0.8333, 0.4213], ["C", 0.0, 0.0, 0.4213], ["C", 0.1667, 0.3333, 0.4213], ["C", 0.3333, 0.6667, 0.4213], ["C", 0.3333, 0.1667, 0.4213], ["C", 0.5, 0.5, 0.4213], ["C", 0.6667, 0.8333, 0.4213], ["C", 0.5, 1.0, 0.4213], ["C", 0.6667, 0.3333, 0.4213], ["C", 0.8333, 0.6667, 0.4213], ["C", 0.8333, 0.1667, 0.4213], ["Si", 1.0, 0.5, 0.3798], ["Si", 0.1667, 0.8333, 0.3798], ["Si", 0.0, 0.0, 0.3798], ["Si", 0.1667, 0.3333, 0.3798], ["Si", 0.3333, 0.6667, 0.3798], ["Si", 0.3333, 0.1667, 0.3798], ["Si", 0.5, 0.5, 0.3798], ["Si", 0.6667, 0.8333, 0.3798], ["Si", 0.5, 1.0, 0.3798], ["Si", 0.6667, 0.3333, 0.3798], ["Si", 0.8333, 0.6667, 0.3798], ["Si", 0.8333, 0.1667, 0.3798], ["C", 0.1667, 0.6667, 0.3659], ["C", 0.3333, 0.0, 0.3659], ["C", 0.1667, 0.1667, 0.3659], ["C", 0.3333, 0.5, 0.3659], ["C", 0.5, 0.8333, 0.3659], ["C", 0.5, 0.3333, 0.3659], ["C", 0.6667, 0.6667, 0.3659], ["C", 0.8333, 0.0, 0.3659], ["C", 0.6667, 0.1667, 0.3659], ["C", 0.8333, 0.5, 0.3659], ["C", 0.0, 0.8333, 0.3659], ["C", 0.0, 0.3333, 0.3659], ["H", 0.1667, 0.6667, 0.3425], ["H", 0.3333, 0.0, 0.3425], ["H", 0.1667, 0.1667, 0.3425], ["H", 0.3333, 0.5, 0.3425], ["H", 0.5, 0.8333, 0.3425], ["H", 0.5, 0.3333, 0.3425], ["H", 0.6667, 0.6667, 0.3425], ["H", 0.8333, 0.0, 0.3425], ["H", 0.6667, 0.1667, 0.3425], ["H", 0.8333, 0.5, 0.3425], ["H", 0.0, 0.8333, 0.3425], ["H", 0.0, 0.3333, 0.3425], ["Si", 0.9879, 0.4934, 0.0004], ["Si", 0.1605, 0.8251, 0.999], ["Si", 0.9979, 0.9966, 0.9993], ["Si", 0.1594, 0.3324, 0.9995], ["Si", 0.3298, 0.6649, 1.0], ["Si", 0.3314, 0.1626, 0.9996], ["Si", 0.498, 0.498, 0.9982], ["Si", 0.6696, 0.8338, 0.999], ["Si", 0.4981, 0.9951, 0.0009], ["Si", 0.6592, 0.3273, 0.0011], ["Si", 0.8289, 0.6655, 0.0011], ["Si", 0.8285, 0.1672, 0.9993], ["C", 0.1601, 0.66, 0.0134], ["C", 0.3296, 0.995, 0.013], ["C", 0.1653, 0.1655, 0.0126], ["C", 0.3306, 0.4978, 0.0129], ["C", 0.4996, 0.8304, 0.0134], ["C", 0.4951, 0.3303, 0.0135], ["C", 0.6623, 0.665, 0.0137], ["C", 0.8333, 0.0015, 0.0131], ["C", 0.6623, 0.163, 0.0144], ["C", 0.8253, 0.4961, 0.0142], ["C", 0.9979, 0.8312, 0.0139], ["C", 0.9941, 0.3312, 0.014], ["Si", 0.1654, 0.6652, 0.0549], ["Si", 0.3325, 0.9992, 0.0549], ["Si", 0.1667, 0.1666, 0.0546], ["Si", 0.3331, 0.4997, 0.0546], ["Si", 0.5002, 0.8328, 0.055], ["Si", 0.4989, 0.333, 0.0551], ["Si", 0.6655, 0.6664, 0.0549], ["Si", 0.8335, 0.0005, 0.0547], ["Si", 0.6661, 0.1659, 0.0555], ["Si", 0.8319, 0.4993, 0.0555], ["Si", 0.9999, 0.8333, 0.0551], ["Si", 0.9992, 0.333, 0.0552], ["C", 0.1667, 0.5, 0.0688], ["C", 0.3333, 0.8333, 0.0688], ["C", 0.1667, 1.0, 0.0688], ["C", 0.3333, 0.3333, 0.0688], ["C", 0.5, 0.6667, 0.0688], ["C", 0.5, 0.1667, 0.0688], ["C", 0.6667, 0.5, 0.0688], ["C", 0.8333, 0.8333, 0.0688], ["C", 0.6667, 1.0, 0.0688], ["C", 0.8333, 0.3333, 0.0688], ["C", 0.0, 0.6667, 0.0688], ["C", 0.0, 0.1667, 0.0688], ["Si", 0.1667, 0.5, 0.1103], ["Si", 0.3333, 0.8333, 0.1103], ["Si", 0.1667, 1.0, 0.1103], ["Si", 0.3333, 0.3333, 0.1103], ["Si", 0.5, 0.6667, 0.1103], ["Si", 0.5, 0.1667, 0.1103], ["Si", 0.6667, 0.5, 0.1103], ["Si", 0.8333, 0.8333, 0.1103], ["Si", 0.6667, 1.0, 0.1103], ["Si", 0.8333, 0.3333, 0.1103], ["Si", 0.0, 0.6667, 0.1103], ["Si", 0.0, 0.1667, 0.1103], ["C", 0.1667, 0.6667, 0.1241], ["C", 0.3333, 0.0, 0.1241], ["C", 0.1667, 0.1667, 0.1241], ["C", 0.3333, 0.5, 0.1241], ["C", 0.5, 0.8333, 0.1241], ["C", 0.5, 0.3333, 0.1241], ["C", 0.6667, 0.6667, 0.1241], ["C", 0.8333, 0.0, 0.1241], ["C", 0.6667, 0.1667, 0.1241], ["C", 0.8333, 0.5, 0.1241], ["C", 0.0, 0.8333, 0.1241], ["C", 0.0, 0.3333, 0.1241], ["Si", 0.1667, 0.6667, 0.1655], ["Si", 0.3333, 0.0, 0.1655], ["Si", 0.1667, 0.1667, 0.1655], ["Si", 0.3333, 0.5, 0.1655], ["Si", 0.5, 0.8333, 0.1655], ["Si", 0.5, 0.3333, 0.1655], ["Si", 0.6667, 0.6667, 0.1655], ["Si", 0.8333, 0.0, 0.1655], ["Si", 0.6667, 0.1667, 0.1655], ["Si", 0.8333, 0.5, 0.1655], ["Si", 0.0, 0.8333, 0.1655], ["Si", 0.0, 0.3333, 0.1655], ["C", 1.0, 0.5, 0.1792], ["C", 0.1667, 0.8333, 0.1792], ["C", 0.0, 0.0, 0.1792], ["C", 0.1667, 0.3333, 0.1792], ["C", 0.3333, 0.6667, 0.1792], ["C", 0.3333, 0.1667, 0.1792], ["C", 0.5, 0.5, 0.1792], ["C", 0.6667, 0.8333, 0.1792], ["C", 0.5, 1.0, 0.1792], ["C", 0.6667, 0.3333, 0.1792], ["C", 0.8333, 0.6667, 0.1792], ["C", 0.8333, 0.1667, 0.1792], ["Si", 1.0, 0.5, 0.2207], ["Si", 0.1667, 0.8333, 0.2207], ["Si", 0.0, 0.0, 0.2207], ["Si", 0.1667, 0.3333, 0.2207], ["Si", 0.3333, 0.6667, 0.2207], ["Si", 0.3333, 0.1667, 0.2207], ["Si", 0.5, 0.5, 0.2207], ["Si", 0.6667, 0.8333, 0.2207], ["Si", 0.5, 1.0, 0.2207], ["Si", 0.6667, 0.3333, 0.2207], ["Si", 0.8333, 0.6667, 0.2207], ["Si", 0.8333, 0.1667, 0.2207], ["C", 0.1667, 0.6667, 0.2345], ["C", 0.3333, 0.0, 0.2345], ["C", 0.1667, 0.1667, 0.2345], ["C", 0.3333, 0.5, 0.2345], ["C", 0.5, 0.8333, 0.2345], ["C", 0.5, 0.3333, 0.2345], ["C", 0.6667, 0.6667, 0.2345], ["C", 0.8333, 0.0, 0.2345], ["C", 0.6667, 0.1667, 0.2345], ["C", 0.8333, 0.5, 0.2345], ["C", 0.0, 0.8333, 0.2345], ["C", 0.0, 0.3333, 0.2345], ["H", 0.1667, 0.6667, 0.2579], ["H", 0.3333, 0.0, 0.2579], ["H", 0.1667, 0.1667, 0.2579], ["H", 0.3333, 0.5, 0.2579], ["H", 0.5, 0.8333, 0.2579], ["H", 0.5, 0.3333, 0.2579], ["H", 0.6667, 0.6667, 0.2579], ["H", 0.8333, 0.0, 0.2579], ["H", 0.6667, 0.1667, 0.2579], ["H", 0.8333, 0.5, 0.2579], ["H", 0.0, 0.8333, 0.2579], ["H", 0.0, 0.3333, 0.2579], ["O", 0.5916, 0.6436, 0.9108], ["O", 0.7827, 0.4977, 0.9154], ["O", 0.8472, 0.4338, 0.8589], ["Ho", 0.8199, 0.3733, 0.7285], ["Ti", 0.68, 0.1877, 0.659], ["Ti", 0.8343, 0.5323, 0.6641], ["O", 0.6978, 0.9896, 0.8098], ["O", 0.2052, 0.3128, 0.7702], ["Ho", 0.206, 0.1507, 0.8632], ["Ho", 0.4203, 0.5234, 0.877], ["Ti", 0.1999, 0.0116, 0.6643], ["O", 0.8628, 0.6296, 0.82], ["O", 0.9569, 0.4789, 0.9643], ["O", 0.6458, 0.3043, 0.9648], ["O", 0.243, 0.7098, 0.7033], ["O", 0.63, 0.2107, 0.9136], ["O", 0.4573, 0.6001, 0.8295], ["O", 0.3234, 0.6708, 0.6365], ["O", 0.406, 0.7734, 0.884], ["Ti", 0.8597, 0.0948, 0.7194], ["Ho", 0.926, 0.6641, 0.872], ["O", 0.6321, 0.5236, 0.8585], ["O", 0.6784, 0.3455, 0.6347], ["Ho", 0.9364, 0.7307, 0.7749], ["Ho", 0.618, 0.9347, 0.8633], ["Ho", 0.6433, 0.726, 0.7134], ["O", 0.82, 0.1798, 0.6375], ["O", 0.6839, 0.8432, 0.9632], ["O", 0.8066, 0.1834, 0.7544], ["O", 0.8208, 0.179, 0.9635], ["O", 0.1054, 0.1202, 0.9101], ["O", 0.8911, 0.4991, 0.7726], ["Ti", 0.8584, 0.4438, 0.8123], ["Ti", 0.7368, 0.6344, 0.9301], ["Ho", 0.5104, 0.7741, 0.9311], ["O", 0.9726, 0.5154, 0.6387], ["O", 0.0735, 0.1495, 0.818], ["O", 0.3948, 0.2237, 0.8345], ["Ti", 0.1073, 0.7762, 0.7054], ["O", 0.1453, 0.3335, 0.9641], ["Ho", 0.9772, 0.3265, 0.8652], ["O", 0.9996, 0.9932, 0.9635], ["O", 0.1533, 0.8116, 0.9637], ["O", 0.1869, 0.8741, 0.6365], ["O", 0.0134, 0.0935, 0.738], ["O", 0.6877, 0.9593, 0.9073], ["O", 0.2934, 0.5103, 0.915], ["Ti", 0.3273, 0.6519, 0.6756], ["O", 0.7564, 0.8107, 0.8398], ["O", 0.1023, 0.8054, 0.7423], ["O", 0.0257, 0.424, 0.8188], ["Ti", 0.5809, 0.48, 0.755], ["O", 0.6686, 0.1062, 0.6967], ["O", 0.1205, 0.7008, 0.899], ["O", 0.2337, 0.0653, 0.7775], ["O", 0.2006, 0.3651, 0.8583], ["O", 0.1677, 0.3266, 0.6346], ["Ti", 0.801, 0.3509, 0.9352], ["O", 0.1558, 0.911, 0.8663], ["Ho", 0.1025, 0.9171, 0.9293], ["O", 0.7494, 0.6601, 0.6813], ["O", 0.8244, 0.6661, 0.9656], ["O", 0.8194, 0.9409, 0.6927], ["Ti", 0.3077, 0.8852, 0.8814], ["Ti", 0.0965, 0.1062, 0.7774], ["Ho", 0.578, 0.2858, 0.8653], ["O", 0.7261, 0.3609, 0.6845], ["O", 0.474, 0.0283, 0.8619], ["O", 0.3412, 0.9924, 0.9157], ["Ti", 0.3139, 0.3412, 0.6561], ["Ti", 0.6367, 0.6107, 0.8258], ["O", 0.7028, 0.836, 0.6368], ["O", 0.3228, 0.1758, 0.6356], ["O", 0.2988, 0.472, 0.6837], ["O", 0.4023, 0.3082, 0.892], ["Ho", 0.1436, 0.5661, 0.9334], ["O", 0.5002, 0.4911, 0.9625], ["O", 0.9415, 0.3396, 0.9137], ["O", 0.5036, 0.9971, 0.964], ["O", 0.6552, 0.9101, 0.7415], ["O", 0.3435, 0.1599, 0.9622], ["O", 0.9506, 0.588, 0.6984], ["O", 0.2952, 0.9689, 0.6924], ["O", 0.4947, 0.0205, 0.765], ["Ho", 0.4666, 0.1953, 0.7915], ["O", 0.9173, 0.9257, 0.7881], ["O", 0.501, 0.7821, 0.689], ["O", 0.592, 0.3201, 0.7479], ["O", 0.8852, 0.7807, 0.9092], ["Ho", 0.4635, 0.9394, 0.7154], ["O", 0.973, 0.2821, 0.709], ["Ti", 0.4864, 0.126, 0.9413], ["Ho", 0.3021, 0.3267, 0.9347], ["Ho", 0.8868, 0.069, 0.932], ["O", 0.2393, 0.1997, 0.6857], ["O", 0.6811, 0.2814, 0.8144], ["Ho", 0.1999, 0.3187, 0.7214], ["O", 0.524, 0.0427, 0.6379], ["O", 0.0069, 0.9931, 0.6367], ["O", 0.3298, 0.6766, 0.9643], ["O", 0.5557, 0.4675, 0.7949], ["O", 0.4555, 0.5039, 0.7328], ["O", 0.0301, 0.8742, 0.6828], ["O", 0.8491, 0.678, 0.6343], ["Ho", 0.2257, 0.4148, 0.812], ["Ti", 0.8465, 0.8403, 0.6612], ["O", 0.4792, 0.4789, 0.6363], ["Ti", 0.8639, 0.9909, 0.8224], ["Ti", 0.6619, 0.0253, 0.7717], ["O", 0.7444, 0.6522, 0.748], ["O", 0.8632, 0.0963, 0.8566]]}, "structure_after_r2scan": {"lattice_angstrom": [[9.228, 5.328, 0.0], [-9.228, 5.328, 0.0], [0.0, 0.0, 45.642]], "sites_fractional": [["Si", 0.9973, 0.5054, 0.6027], ["Si", 0.1716, 0.8405, 0.601], ["Si", 0.003, 0.0007, 0.6008], ["Si", 0.1662, 0.3341, 0.599], ["Si", 0.3335, 0.6688, 0.6012], ["Si", 0.3344, 0.1682, 0.5993], ["Si", 0.4988, 0.4986, 0.6006], ["Si", 0.6737, 0.8343, 0.602], ["Si", 0.5055, 0.0082, 0.6019], ["Si", 0.6699, 0.3374, 0.5995], ["Si", 0.8378, 0.669, 0.5986], ["Si", 0.8337, 0.17, 0.6012], ["C", 0.167, 0.6697, 0.5882], ["C", 0.3382, 0.0038, 0.5867], ["C", 0.1671, 0.1674, 0.5862], ["C", 0.334, 0.5028, 0.5867], ["C", 0.5043, 0.837, 0.5893], ["C", 0.5012, 0.3345, 0.5866], ["C", 0.6668, 0.6661, 0.5871], ["C", 0.8364, 0.0036, 0.5878], ["C", 0.6694, 0.1699, 0.5863], ["C", 0.8349, 0.5023, 0.5858], ["C", 0.0038, 0.8367, 0.5861], ["C", 0.0001, 0.3378, 0.5882], ["Si", 0.166, 0.6668, 0.5461], ["Si", 0.3345, 0.0006, 0.5454], ["Si", 0.1662, 0.1661, 0.5451], ["Si", 0.3335, 0.5007, 0.5454], ["Si", 0.5011, 0.8343, 0.5463], ["Si", 0.5002, 0.3334, 0.5452], ["Si", 0.6661, 0.6662, 0.5455], ["Si", 0.8338, 0.0007, 0.5459], ["Si", 0.6669, 0.1669, 0.5453], ["Si", 0.8339, 0.5002, 0.545], ["Si", 0.001, 0.8341, 0.5451], ["Si", 0.9995, 0.3344, 0.5459], ["C", 0.1667, 0.5, 0.5316], ["C", 0.3333, 0.8333, 0.5316], ["C", 0.1667, 1.0, 0.5316], ["C", 0.3333, 0.3333, 0.5316], ["C", 0.5, 0.6667, 0.5316], ["C", 0.5, 0.1667, 0.5316], ["C", 0.6667, 0.5, 0.5316], ["C", 0.8333, 0.8333, 0.5316], ["C", 0.6667, 1.0, 0.5316], ["C", 0.8333, 0.3333, 0.5316], ["C", 0.0, 0.6667, 0.5316], ["C", 0.0, 0.1667, 0.5316], ["Si", 0.1667, 0.5, 0.4901], ["Si", 0.3333, 0.8333, 0.4901], ["Si", 0.1667, 1.0, 0.4901], ["Si", 0.3333, 0.3333, 0.4901], ["Si", 0.5, 0.6667, 0.4901], ["Si", 0.5, 0.1667, 0.4901], ["Si", 0.6667, 0.5, 0.4901], ["Si", 0.8333, 0.8333, 0.4901], ["Si", 0.6667, 1.0, 0.4901], ["Si", 0.8333, 0.3333, 0.4901], ["Si", 0.0, 0.6667, 0.4901], ["Si", 0.0, 0.1667, 0.4901], ["C", 0.1667, 0.6667, 0.4763], ["C", 0.3333, 0.0, 0.4763], ["C", 0.1667, 0.1667, 0.4763], ["C", 0.3333, 0.5, 0.4763], ["C", 0.5, 0.8333, 0.4763], ["C", 0.5, 0.3333, 0.4763], ["C", 0.6667, 0.6667, 0.4763], ["C", 0.8333, 0.0, 0.4763], ["C", 0.6667, 0.1667, 0.4763], ["C", 0.8333, 0.5, 0.4763], ["C", 0.0, 0.8333, 0.4763], ["C", 0.0, 0.3333, 0.4763], ["Si", 0.1667, 0.6667, 0.4349], ["Si", 0.3333, 0.0, 0.4349], ["Si", 0.1667, 0.1667, 0.4349], ["Si", 0.3333, 0.5, 0.4349], ["Si", 0.5, 0.8333, 0.4349], ["Si", 0.5, 0.3333, 0.4349], ["Si", 0.6667, 0.6667, 0.4349], ["Si", 0.8333, 0.0, 0.4349], ["Si", 0.6667, 0.1667, 0.4349], ["Si", 0.8333, 0.5, 0.4349], ["Si", 0.0, 0.8333, 0.4349], ["Si", 0.0, 0.3333, 0.4349], ["C", 1.0, 0.5, 0.4213], ["C", 0.1667, 0.8333, 0.4213], ["C", 0.0, 0.0, 0.4213], ["C", 0.1667, 0.3333, 0.4213], ["C", 0.3333, 0.6667, 0.4213], ["C", 0.3333, 0.1667, 0.4213], ["C", 0.5, 0.5, 0.4213], ["C", 0.6667, 0.8333, 0.4213], ["C", 0.5, 1.0, 0.4213], ["C", 0.6667, 0.3333, 0.4213], ["C", 0.8333, 0.6667, 0.4213], ["C", 0.8333, 0.1667, 0.4213], ["Si", 1.0, 0.5, 0.3798], ["Si", 0.1667, 0.8333, 0.3798], ["Si", 0.0, 0.0, 0.3798], ["Si", 0.1667, 0.3333, 0.3798], ["Si", 0.3333, 0.6667, 0.3798], ["Si", 0.3333, 0.1667, 0.3798], ["Si", 0.5, 0.5, 0.3798], ["Si", 0.6667, 0.8333, 0.3798], ["Si", 0.5, 1.0, 0.3798], ["Si", 0.6667, 0.3333, 0.3798], ["Si", 0.8333, 0.6667, 0.3798], ["Si", 0.8333, 0.1667, 0.3798], ["C", 0.1667, 0.6667, 0.3659], ["C", 0.3333, 0.0, 0.3659], ["C", 0.1667, 0.1667, 0.3659], ["C", 0.3333, 0.5, 0.3659], ["C", 0.5, 0.8333, 0.3659], ["C", 0.5, 0.3333, 0.3659], ["C", 0.6667, 0.6667, 0.3659], ["C", 0.8333, 0.0, 0.3659], ["C", 0.6667, 0.1667, 0.3659], ["C", 0.8333, 0.5, 0.3659], ["C", 0.0, 0.8333, 0.3659], ["C", 0.0, 0.3333, 0.3659], ["H", 0.1667, 0.6667, 0.3425], ["H", 0.3333, 0.0, 0.3425], ["H", 0.1667, 0.1667, 0.3425], ["H", 0.3333, 0.5, 0.3425], ["H", 0.5, 0.8333, 0.3425], ["H", 0.5, 0.3333, 0.3425], ["H", 0.6667, 0.6667, 0.3425], ["H", 0.8333, 0.0, 0.3425], ["H", 0.6667, 0.1667, 0.3425], ["H", 0.8333, 0.5, 0.3425], ["H", 0.0, 0.8333, 0.3425], ["H", 0.0, 0.3333, 0.3425], ["Si", 0.9916, 0.4937, 0.0], ["Si", 0.1623, 0.8258, 0.9995], ["Si", 0.9992, 0.996, 0.9993], ["Si", 0.1619, 0.3328, 0.9993], ["Si", 0.3319, 0.665, 0.9994], ["Si", 0.3333, 0.1615, 0.9998], ["Si", 0.4958, 0.4969, 0.9985], ["Si", 0.6696, 0.8339, 0.9993], ["Si", 0.4987, 0.9957, 0.0015], ["Si", 0.6611, 0.3276, 0.0004], ["Si", 0.8295, 0.6646, 0.0005], ["Si", 0.8296, 0.1662, 0.9999], ["C", 0.1624, 0.6603, 0.0131], ["C", 0.3305, 0.995, 0.0135], ["C", 0.1668, 0.1653, 0.0123], ["C", 0.3305, 0.498, 0.0132], ["C", 0.4998, 0.8305, 0.0134], ["C", 0.4969, 0.3303, 0.0132], ["C", 0.6631, 0.6641, 0.0133], ["C", 0.8346, 0.0012, 0.0131], ["C", 0.6639, 0.1638, 0.0143], ["C", 0.8277, 0.4962, 0.0135], ["C", 0.9978, 0.8302, 0.0137], ["C", 0.996, 0.3307, 0.0138], ["Si", 0.1656, 0.665, 0.0548], ["Si", 0.3326, 0.9991, 0.0551], ["Si", 0.167, 0.1666, 0.0545], ["Si", 0.3329, 0.4998, 0.0547], ["Si", 0.5, 0.8324, 0.055], ["Si", 0.4994, 0.3329, 0.0549], ["Si", 0.6656, 0.6661, 0.0547], ["Si", 0.8338, 0.0004, 0.0548], ["Si", 0.6664, 0.1662, 0.0555], ["Si", 0.8322, 0.4992, 0.0551], ["Si", 0.9995, 0.8329, 0.055], ["Si", 0.9995, 0.333, 0.0551], ["C", 0.1667, 0.5, 0.0688], ["C", 0.3333, 0.8333, 0.0688], ["C", 0.1667, 1.0, 0.0688], ["C", 0.3333, 0.3333, 0.0688], ["C", 0.5, 0.6667, 0.0688], ["C", 0.5, 0.1667, 0.0688], ["C", 0.6667, 0.5, 0.0688], ["C", 0.8333, 0.8333, 0.0688], ["C", 0.6667, 1.0, 0.0688], ["C", 0.8333, 0.3333, 0.0688], ["C", 0.0, 0.6667, 0.0688], ["C", 0.0, 0.1667, 0.0688], ["Si", 0.1667, 0.5, 0.1103], ["Si", 0.3333, 0.8333, 0.1103], ["Si", 0.1667, 1.0, 0.1103], ["Si", 0.3333, 0.3333, 0.1103], ["Si", 0.5, 0.6667, 0.1103], ["Si", 0.5, 0.1667, 0.1103], ["Si", 0.6667, 0.5, 0.1103], ["Si", 0.8333, 0.8333, 0.1103], ["Si", 0.6667, 1.0, 0.1103], ["Si", 0.8333, 0.3333, 0.1103], ["Si", 0.0, 0.6667, 0.1103], ["Si", 0.0, 0.1667, 0.1103], ["C", 0.1667, 0.6667, 0.1241], ["C", 0.3333, 0.0, 0.1241], ["C", 0.1667, 0.1667, 0.1241], ["C", 0.3333, 0.5, 0.1241], ["C", 0.5, 0.8333, 0.1241], ["C", 0.5, 0.3333, 0.1241], ["C", 0.6667, 0.6667, 0.1241], ["C", 0.8333, 0.0, 0.1241], ["C", 0.6667, 0.1667, 0.1241], ["C", 0.8333, 0.5, 0.1241], ["C", 0.0, 0.8333, 0.1241], ["C", 0.0, 0.3333, 0.1241], ["Si", 0.1667, 0.6667, 0.1655], ["Si", 0.3333, 0.0, 0.1655], ["Si", 0.1667, 0.1667, 0.1655], ["Si", 0.3333, 0.5, 0.1655], ["Si", 0.5, 0.8333, 0.1655], ["Si", 0.5, 0.3333, 0.1655], ["Si", 0.6667, 0.6667, 0.1655], ["Si", 0.8333, 0.0, 0.1655], ["Si", 0.6667, 0.1667, 0.1655], ["Si", 0.8333, 0.5, 0.1655], ["Si", 0.0, 0.8333, 0.1655], ["Si", 0.0, 0.3333, 0.1655], ["C", 1.0, 0.5, 0.1792], ["C", 0.1667, 0.8333, 0.1792], ["C", 0.0, 0.0, 0.1792], ["C", 0.1667, 0.3333, 0.1792], ["C", 0.3333, 0.6667, 0.1792], ["C", 0.3333, 0.1667, 0.1792], ["C", 0.5, 0.5, 0.1792], ["C", 0.6667, 0.8333, 0.1792], ["C", 0.5, 1.0, 0.1792], ["C", 0.6667, 0.3333, 0.1792], ["C", 0.8333, 0.6667, 0.1792], ["C", 0.8333, 0.1667, 0.1792], ["Si", 1.0, 0.5, 0.2207], ["Si", 0.1667, 0.8333, 0.2207], ["Si", 0.0, 0.0, 0.2207], ["Si", 0.1667, 0.3333, 0.2207], ["Si", 0.3333, 0.6667, 0.2207], ["Si", 0.3333, 0.1667, 0.2207], ["Si", 0.5, 0.5, 0.2207], ["Si", 0.6667, 0.8333, 0.2207], ["Si", 0.5, 1.0, 0.2207], ["Si", 0.6667, 0.3333, 0.2207], ["Si", 0.8333, 0.6667, 0.2207], ["Si", 0.8333, 0.1667, 0.2207], ["C", 0.1667, 0.6667, 0.2345], ["C", 0.3333, 0.0, 0.2345], ["C", 0.1667, 0.1667, 0.2345], ["C", 0.3333, 0.5, 0.2345], ["C", 0.5, 0.8333, 0.2345], ["C", 0.5, 0.3333, 0.2345], ["C", 0.6667, 0.6667, 0.2345], ["C", 0.8333, 0.0, 0.2345], ["C", 0.6667, 0.1667, 0.2345], ["C", 0.8333, 0.5, 0.2345], ["C", 0.0, 0.8333, 0.2345], ["C", 0.0, 0.3333, 0.2345], ["H", 0.1667, 0.6667, 0.2579], ["H", 0.3333, 0.0, 0.2579], ["H", 0.1667, 0.1667, 0.2579], ["H", 0.3333, 0.5, 0.2579], ["H", 0.5, 0.8333, 0.2579], ["H", 0.5, 0.3333, 0.2579], ["H", 0.6667, 0.6667, 0.2579], ["H", 0.8333, 0.0, 0.2579], ["H", 0.6667, 0.1667, 0.2579], ["H", 0.8333, 0.5, 0.2579], ["H", 0.0, 0.8333, 0.2579], ["H", 0.0, 0.3333, 0.2579], ["O", 0.6151, 0.6216, 0.9102], ["O", 0.8137, 0.4854, 0.914], ["O", 0.8662, 0.4102, 0.859], ["Ho", 0.8306, 0.3542, 0.7277], ["Ti", 0.6814, 0.1796, 0.6593], ["Ti", 0.8378, 0.5234, 0.664], ["O", 0.7165, 0.9695, 0.8091], ["O", 0.2198, 0.2953, 0.7704], ["Ho", 0.2274, 0.1327, 0.8638], ["Ho", 0.4404, 0.4971, 0.877], ["Ti", 0.2073, 0.0036, 0.6647], ["O", 0.8851, 0.6086, 0.8205], ["O", 0.9674, 0.4748, 0.9637], ["O", 0.6517, 0.306, 0.9638], ["O", 0.2518, 0.7028, 0.7029], ["O", 0.6427, 0.1977, 0.9141], ["O", 0.474, 0.5757, 0.8306], ["O", 0.3273, 0.6652, 0.6371], ["O", 0.4283, 0.7607, 0.8849], ["Ti", 0.8704, 0.076, 0.7207], ["Ho", 0.9576, 0.6449, 0.8715], ["O", 0.6486, 0.4995, 0.8584], ["O", 0.6818, 0.3435, 0.6355], ["Ho", 0.946, 0.705, 0.7748], ["Ho", 0.6344, 0.9162, 0.8642], ["Ho", 0.652, 0.7102, 0.7137], ["O", 0.8212, 0.1749, 0.6375], ["O", 0.6847, 0.8471, 0.964], ["O", 0.8164, 0.1675, 0.7547], ["O", 0.8233, 0.1774, 0.9636], ["O", 0.1161, 0.1147, 0.9099], ["O", 0.9044, 0.4775, 0.7727], ["Ti", 0.8776, 0.4231, 0.8128], ["Ti", 0.7694, 0.6228, 0.927], ["Ho", 0.5219, 0.7394, 0.931], ["O", 0.9758, 0.5126, 0.6385], ["O", 0.0948, 0.1332, 0.8184], ["O", 0.4152, 0.2074, 0.8354], ["Ti", 0.112, 0.7642, 0.7055], ["O", 0.1524, 0.3351, 0.9634], ["Ho", 0.9971, 0.3056, 0.8659], ["O", 0.0033, 0.9925, 0.9632], ["O", 0.1584, 0.816, 0.9644], ["O", 0.1902, 0.8692, 0.6363], ["O", 0.025, 0.0771, 0.7389], ["O", 0.7024, 0.9354, 0.9076], ["O", 0.3151, 0.5005, 0.9142], ["Ti", 0.3362, 0.6425, 0.676], ["O", 0.7706, 0.7896, 0.8396], ["O", 0.1117, 0.7915, 0.7429], ["O", 0.0459, 0.4042, 0.8197], ["Ti", 0.5933, 0.4636, 0.7548], ["O", 0.6709, 0.0959, 0.697], ["O", 0.1449, 0.6729, 0.8966], ["O", 0.2603, 0.0584, 0.7776], ["O", 0.2198, 0.3422, 0.859], ["O", 0.1691, 0.3227, 0.635], ["Ti", 0.8135, 0.3309, 0.9365], ["O", 0.176, 0.8911, 0.8654], ["Ho", 0.1146, 0.9213, 0.9305], ["O", 0.7552, 0.6466, 0.6815], ["O", 0.8279, 0.6621, 0.9646], ["O", 0.8249, 0.9258, 0.6934], ["Ti", 0.3242, 0.8681, 0.8825], ["Ti", 0.1169, 0.0897, 0.7776], ["Ho", 0.5987, 0.2656, 0.8654], ["O", 0.7355, 0.3505, 0.685], ["O", 0.4954, 0.0134, 0.8634], ["O", 0.3456, 0.9838, 0.9153], ["Ti", 0.3143, 0.3332, 0.656], ["Ti", 0.6532, 0.5897, 0.8262], ["O", 0.7053, 0.83, 0.6372], ["O", 0.3242, 0.1711, 0.6357], ["O", 0.3026, 0.4617, 0.6851], ["O", 0.4182, 0.2871, 0.8936], ["Ho", 0.1555, 0.542, 0.9333], ["O", 0.4862, 0.487, 0.963], ["O", 0.953, 0.3122, 0.9143], ["O", 0.5046, 0.0006, 0.9648], ["O", 0.6711, 0.8944, 0.7419], ["O", 0.3452, 0.1543, 0.9623], ["O", 0.9571, 0.5764, 0.6988], ["O", 0.3053, 0.9616, 0.6923], ["O", 0.5075, 0.0049, 0.7652], ["Ho", 0.4889, 0.1851, 0.7917], ["O", 0.9414, 0.906, 0.7894], ["O", 0.5088, 0.769, 0.691], ["O", 0.6089, 0.3059, 0.7478], ["O", 0.917, 0.7679, 0.9067], ["Ho", 0.4703, 0.9291, 0.7154], ["O", 0.9827, 0.2657, 0.71], ["Ti", 0.4909, 0.123, 0.9406], ["Ho", 0.3057, 0.3141, 0.9353], ["Ho", 0.8934, 0.0673, 0.9322], ["O", 0.2431, 0.1894, 0.686], ["O", 0.6982, 0.2621, 0.8151], ["Ho", 0.2074, 0.304, 0.7218], ["O", 0.5241, 0.0392, 0.638], ["O", 0.0066, 0.9865, 0.637], ["O", 0.3355, 0.6718, 0.9633], ["O", 0.5717, 0.448, 0.7949], ["O", 0.4673, 0.4882, 0.7331], ["O", 0.037, 0.8639, 0.6831], ["O", 0.8522, 0.6743, 0.6343], ["Ho", 0.2404, 0.3902, 0.8127], ["Ti", 0.8506, 0.8314, 0.6601], ["O", 0.477, 0.4744, 0.6365], ["Ti", 0.8802, 0.9698, 0.8226], ["Ti", 0.6745, 0.008, 0.7717], ["O", 0.755, 0.6386, 0.7487], ["O", 0.8793, 0.0789, 0.8563]]}, "definitions": "The barrier for holes is the channel's valence edge less the insulator's, and that for electrons is the insulator's conduction edge less the channel's. By our own rule, the glass's valence edge passes over one filled level for every 20 anions, which in oxides usually puts it 0.2 to 0.7 eV under the highest, and with nitrogen can put it further. Its conduction edge passes over up to as many empty levels that are spread over fewer than ten atoms.", "run_times": ["r²SCAN and HSE06 on the channel's crystal in our DFT code (8 atoms): 8 s on 16 vCPUs (Intel Xeon).", "melt, quench and vibrations of the glass with PET-MAD, 6 runs (99 atoms): 982 to 1,122 s each on 4 vCPUs (Intel Xeon).", "r²SCAN relaxation of the glass in our DFT code, 6 runs (99 atoms): 205 to 442 s each on 16 vCPUs (AMD EPYC, Intel Xeon).", "levels of the glass in our DFT code, once with HSE06 and twice with dielectric-dependent PBE0, 6 runs (99 atoms): 241 to 452 s each on 16 vCPUs (AMD EPYC).", "melt and quench of the insulator on the channel with PET-MAD, 10 runs (279 atoms): 628 to 1,791 s each on 16 vCPUs (AMD EPYC, Intel Xeon).", "r²SCAN relaxation of the stack in our DFT code, 10 runs (375 atoms): 253 to 463 s each on 16 vCPUs (AMD EPYC, Intel Xeon)."]}